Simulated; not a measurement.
{"material": "amorphous SiO₂/largely crystalline HfO₂ with an oxide layer of 50% C and 50% Ca", "family": "dipole layers between amorphous silica and largely crystalline hafnia", "design": {"dopant": "C", "codopant": "Ca", "share": 50}, "added_cations_1e14_per_cm2": {"C": 3.63, "Ca": 3.63}, "method": "Learned potentials made this structure. NEP89 quenched the two films, and PET-MAD relaxed them, and then, with every mass set to 25 u, melted the middle of the stack at 5000 K, held it at 3200 K for 4.5 ps, cooled it to 1400 K in 9 ps and then to 100 K, and relaxed it. r²SCAN at 500 eV (PAW, Γ point, dipole correction) then relaxed it for up to 12 steps, towards 0.12 eV/Å. Atoms tagged 0 stayed where the potentials put them, and those tagged 2 moved as one body. The undoped stacks' and crystalline oxides' values were calculated beforehand in the DFT code, with the same PAW files. A threshold shift is the vacuum step of a blank, which is the same stack with a layer of HfO₂, less this stack's. In trials with C alone, no chain of bonds joined the silica to the hafnia in 12 of 16 cells. The shift of such a cell is that of two separate faces with the oxide between them, and not of a bonded gate stack. About half of the carbon was free CO₂.", "check_against_measurements": "This method missed its check: for six elements, differences between mean shifts were 0.32 V off, where 0.25 was allowed and predicting no change gives 0.44. That supports a large change's direction, and not its size. The other quantities are unchecked. No measured shift was compared for C. No measured shift was compared for Ca.", "limits": "There is no silicon channel, gate metal or fixed charge, and the layer was put at the interface by hand. The potentials have no explicit long-range electrostatics. PET-MAD's energies favour large dipoles more than r²SCAN's do, so it probably exaggerates differences between layers. The slab's free faces can set its gap. The melt's height is fixed by an assumed volume for each oxide, which the added thickness mostly repeats.", "note": "This is one small glass. Its step scatters from glass to glass by 0.6 to 1.2 V, depending on the layer, so only the mean of many is a prediction. A state's shares are as the DFT code divides it among the atoms, and another division would give other shares.", "zero_of_the_shifts": "The blank only adds HfO₂ to HfO₂, which should shift nothing, yet its vacuum step lies 0.26 ± 0.05 V from that of the stack with no layer, for an unknown cause. So the zero of these shifts is unsure by about that much, and those from the blank were mostly more negative than the measured ones.", "threshold_shift_of_all_cells_V": {"mean": -0.777, "standard_error": 0.092, "cells": 124, "mean_from_the_stack_with_no_layer": -0.517}, "r2SCAN": {"vacuum_step_hafnia_less_silica_eV": 0.694, "slab_gap_eV": 2.996, "highest_filled_state_shares": {"O": 0.94, "Si": 0.0, "Hf": 0.05, "C": 0.0, "Ca": 0.01}, "lowest_empty_state_shares": {"O": 0.71, "Si": 0.25, "Hf": 0.0, "C": 0.02, "Ca": 0.01}, "threshold_shift_V": -1.785, "largest_force_left_eV_per_angstrom": 0.648, "dopants": {"C": {"effective_coordination_number": 2.72, "oxygen_bond_angstrom": 1.256, "share_of_its_oxygens_on_Si": 0.0, "share_of_its_oxygens_on_Hf": 0.36}, "Ca": {"effective_coordination_number": 4.65, "oxygen_bond_angstrom": 2.322, "share_of_its_oxygens_on_Si": 0.0, "share_of_its_oxygens_on_Hf": 0.62}}, "Si_O_Si_bridges": 48, "oxygens_on_one_Si": 0, "O_O_bonds": 0}, "structure_from_the_learned_potentials": {"cell_angstrom": [10.5, 10.5, 30.0], "elements": "O O O Si O O Si Si O O O O O O Si O O Si Si O O O Si O O Si Si Si Si O O O Si Si O O O O O O O O O Si O Si O O O O O O Si Si Si O Si O Si O Si O O Si O Si Si O O O O O O O Hf Hf O O O Hf O O O Hf O Hf Hf O O O O Hf O Hf O O Hf O Hf O Hf O O Hf O Hf O O O O O O Hf O O O O Hf Hf Hf O O O O O Hf O Hf O O O Hf Hf Hf O O Hf O Hf O O O O O C O Ca O O O O O O C O Ca O O Ca Ca C O O C", "tags": "01010100010011000111100111110000001010000111001100110011100000001111001121211112211112222111111121111222212212222111221122211112121121122122112111111111111111111111", "positions_angstrom": [[1.491, 1.993, 8.99], [2.255, 4.138, 10.397], [9.067, 2.102, 5.485], [4.626, 9.291, 11.921], [9.126, 8.83, 7.642], [2.632, 5.713, 12.446], [10.117, 4.784, 8.366], [3.852, 3.66, 6.654], [1.049, 8.034, 7.709], [4.048, 0.289, 12.276], [8.272, 7.332, 5.642], [5.706, 0.946, 8.212], [7.36, 2.146, 9.935], [0.35, 10.1, 9.265], [5.2, 6.271, 7.268], [8.322, 10.027, 5.447], [3.523, 3.583, 8.214], [0.703, 0.982, 9.996], [2.096, 4.219, 11.999], [0.512, 4.237, 12.37], [8.806, 8.813, 11.917], [2.605, 4.09, 5.741], [10.39, 8.672, 8.645], [1.662, 0.751, 11.308], [9.257, 6.186, 11.954], [8.431, 2.076, 11.153], [7.574, 9.863, 11.597], [9.692, 4.665, 11.526], [1.323, 4.971, 6.116], [8.034, 4.657, 5.838], [4.728, 7.453, 6.262], [4.507, 6.543, 8.716], [7.152, 0.854, 8.963], [3.943, 8.838, 6.558], [2.574, 7.378, 10.279], [4.949, 4.838, 6.564], [10.026, 4.706, 9.953], [9.481, 3.463, 7.662], [6.614, 1.457, 5.766], [8.233, 0.871, 7.744], [0.058, 4.29, 5.376], [7.359, 10.062, 9.972], [0.126, 9.67, 15.315], [3.837, 7.881, 9.362], [1.112, 4.947, 7.744], [1.286, 8.006, 6.096], [9.876, 1.705, 10.539], [2.797, 2.839, 12.597], [4.82, 10.1, 6.131], [6.773, 6.34, 7.529], [8.539, 3.557, 11.835], [10.093, 7.708, 9.916], [9.26, 3.594, 6.045], [5.319, 1.043, 6.621], [2.754, 2.939, 9.421], [9.768, 7.095, 16.672], [3.085, 1.455, 11.697], [9.29, 6.03, 7.727], [9.034, 8.709, 6.018], [0.013, 8.662, 5.368], [8.076, 6.075, 6.645], [2.578, 8.879, 5.708], [1.52, 6.485, 5.619], [8.101, 0.973, 6.121], [6.212, 9.33, 12.336], [2.427, 7.25, 11.89], [9.861, 7.645, 11.503], [0.853, 7.691, 12.292], [3.565, 8.89, 8.137], [4.25, 2.17, 6.225], [3.747, 2.007, 10.322], [7.98, 0.858, 12.147], [6.921, 5.404, 23.925], [2.217, 3.953, 20.622], [4.209, 5.641, 24.025], [6.868, 0.155, 18.066], [8.185, 8.465, 17.391], [4.126, 3.753, 18.416], [5.133, 3.522, 20.72], [4.326, 1.738, 24.065], [8.233, 0.29, 24.067], [7.715, 0.872, 16.526], [7.82, 3.988, 20.944], [9.52, 9.188, 20.328], [9.923, 3.765, 19.518], [6.99, 7.332, 23.239], [1.427, 3.597, 22.456], [5.287, 7.354, 24.458], [0.007, 3.522, 24.044], [5.824, 8.856, 18.446], [6.598, 4.025, 14.378], [4.705, 1.957, 19.44], [5.531, 0.227, 20.439], [4.676, 8.884, 20.285], [8.285, 1.377, 21.749], [3.384, 9.497, 21.878], [9.583, 9.112, 23.86], [1.168, 5.376, 16.124], [3.982, 5.111, 20.215], [10.11, 1.426, 18.784], [1.174, 2.409, 19.461], [8.05, 8.09, 24.632], [8.336, 6.214, 22.094], [9.199, 5.141, 23.619], [5.716, 1.988, 22.632], [8.548, 2.24, 19.933], [2.74, 2.148, 22.983], [4.919, 5.428, 22.21], [0.658, 10.164, 20.756], [2.355, 5.054, 23.462], [3.004, 0.03, 24.224], [8.508, 9.045, 22.15], [6.411, 3.91, 22.477], [2.689, 6.678, 21.044], [5.345, 6.74, 19.843], [3.078, 8.809, 19.101], [10.282, 6.801, 24.105], [4.198, 8.968, 23.694], [2.799, 4.7, 17.143], [6.863, 7.027, 18.501], [4.656, 3.689, 24.539], [5.517, 0.049, 24.185], [8.044, 3.328, 23.523], [2.845, 1.392, 19.76], [2.946, 6.061, 18.512], [9.233, 5.656, 20.308], [9.148, 3.428, 16.417], [9.41, 1.833, 23.402], [4.223, 5.306, 15.773], [0.231, 0.384, 24.012], [0.342, 5.981, 18.922], [10.123, 4.777, 17.421], [6.853, 0.148, 22.559], [1.643, 7.386, 19.486], [6.906, 2.208, 18.826], [2.902, 7.382, 23.92], [1.712, 0.252, 22.491], [8.197, 10.488, 19.584], [1.319, 6.859, 22.713], [5.824, 8.802, 22.291], [0.365, 1.992, 21.763], [0.042, 5.105, 22.013], [0.861, 8.828, 22.828], [8.219, 5.41, 18.343], [6.262, 4.916, 13.709], [8.221, 7.48, 19.864], [9.904, 1.252, 16.497], [4.971, 0.875, 17.726], [1.72, 0.329, 16.388], [4.706, 8.812, 10.374], [3.553, 8.218, 12.59], [6.096, 5.878, 16.811], [0.137, 7.416, 20.89], [9.404, 8.053, 17.434], [1.358, 3.374, 17.708], [0.701, 7.246, 14.949], [10.246, 8.598, 18.276], [2.139, 8.776, 15.646], [3.79, 9.518, 17.067], [7.015, 3.363, 16.819], [1.316, 9.787, 15.778], [5.935, 5.8, 13.044], [4.684, 7.472, 16.122], [4.995, 6.282, 16.229]]}, "structure_after_r2SCAN": {"cell_angstrom": [10.5, 10.5, 30.0], "elements": "O O O Si O O Si Si O O O O O O Si O O Si Si O O O Si O O Si Si Si Si O O O Si Si O O O O O O O O O Si O Si O O O O O O Si Si Si O Si O Si O Si O O Si O Si Si O O O O O O O Hf Hf O O O Hf O O O Hf O Hf Hf O O O O Hf O Hf O O Hf O Hf O Hf O O Hf O Hf O O O O O O Hf O O O O Hf Hf Hf O O O O O Hf O Hf O O O Hf Hf Hf O O Hf O Hf O O O O O C O Ca O O O O O O C O Ca O O Ca Ca C O O C", "tags": "01010100010011000111100111110000001010000111001100110011100000001111001121211112211112222111111121111222212212222111221122211112121121122122112111111111111111111111", "positions_angstrom": [[1.491, 1.993, 8.99], [2.249, 4.134, 10.404], [9.067, 2.102, 5.485], [4.648, 9.302, 11.921], [9.126, 8.83, 7.642], [2.655, 5.725, 12.429], [10.117, 4.784, 8.366], [3.852, 3.66, 6.654], [1.049, 8.034, 7.709], [4.084, 0.31, 12.256], [8.272, 7.332, 5.642], [5.706, 0.946, 8.212], [7.382, 2.154, 9.919], [0.359, 10.096, 9.253], [5.2, 6.271, 7.268], [8.322, 10.027, 5.447], [3.523, 3.583, 8.214], [0.714, 0.974, 9.997], [2.124, 4.235, 12.014], [0.527, 4.291, 12.377], [8.812, 8.826, 11.842], [2.605, 4.09, 5.741], [10.39, 8.672, 8.645], [1.684, 0.726, 11.287], [9.291, 6.192, 11.978], [8.448, 2.073, 11.146], [7.582, 9.864, 11.599], [9.698, 4.67, 11.521], [1.323, 4.971, 6.116], [8.034, 4.657, 5.838], [4.728, 7.453, 6.262], [4.507, 6.543, 8.716], [7.152, 0.854, 8.963], [3.943, 8.838, 6.558], [2.606, 7.387, 10.298], [4.949, 4.838, 6.564], [10.023, 4.708, 9.947], [9.481, 3.463, 7.662], [6.614, 1.457, 5.766], [8.233, 0.871, 7.744], [0.058, 4.29, 5.376], [7.354, 10.076, 9.966], [-0.594, 8.526, 14.62], [3.847, 7.888, 9.378], [1.112, 4.947, 7.744], [1.286, 8.006, 6.096], [9.89, 1.697, 10.533], [2.786, 2.826, 12.589], [4.82, 10.1, 6.131], [6.773, 6.34, 7.529], [8.569, 3.548, 11.832], [10.07, 7.691, 9.886], [9.26, 3.594, 6.045], [5.319, 1.043, 6.621], [2.752, 2.943, 9.43], [9.037, 6.054, 16.046], [3.094, 1.45, 11.696], [9.29, 6.03, 7.727], [9.034, 8.709, 6.018], [0.013, 8.662, 5.368], [8.076, 6.075, 6.645], [2.578, 8.879, 5.708], [1.52, 6.485, 5.619], [8.101, 0.973, 6.121], [6.227, 9.327, 12.316], [2.441, 7.274, 11.923], [9.88, 7.667, 11.491], [0.867, 7.689, 12.197], [3.565, 8.89, 8.137], [4.25, 2.17, 6.225], [3.749, 2.012, 10.316], [7.99, 0.863, 12.139], [6.188, 4.34, 23.336], [1.516, 2.821, 20.022], [3.476, 4.578, 23.436], [6.188, -0.976, 17.406], [7.435, 7.33, 16.854], [3.594, 2.705, 17.74], [4.43, 2.444, 20.106], [3.592, 0.675, 23.476], [7.5, -0.774, 23.478], [7.089, -0.612, 15.806], [7.107, 2.891, 20.347], [8.804, 8.133, 19.748], [9.214, 2.656, 18.934], [6.257, 6.268, 22.65], [0.694, 2.534, 21.867], [4.554, 6.29, 23.869], [-0.727, 2.458, 23.456], [5.053, 7.799, 17.875], [5.75, 2.786, 14.016], [4.044, 0.862, 18.807], [4.792, -0.825, 19.864], [3.918, 7.829, 19.716], [7.564, 0.299, 21.159], [2.64, 8.433, 21.285], [8.85, 8.048, 23.272], [0.465, 4.175, 15.57], [3.262, 4.028, 19.649], [9.368, 0.346, 18.115], [0.446, 1.19, 18.959], [7.316, 7.026, 24.043], [7.603, 5.151, 21.505], [8.466, 4.077, 23.03], [4.983, 0.924, 22.043], [7.825, 1.134, 19.326], [2.006, 1.084, 22.394], [4.186, 4.365, 21.622], [-0.06, 9.177, 20.123], [1.622, 3.99, 22.873], [2.27, -1.033, 23.636], [7.775, 7.981, 21.561], [5.678, 2.846, 21.888], [1.933, 5.563, 20.45], [4.585, 5.7, 19.296], [2.326, 7.699, 18.518], [9.549, 5.737, 23.516], [3.465, 7.904, 23.106], [2.142, 3.554, 16.588], [6.122, 6.007, 17.988], [3.923, 2.625, 23.951], [4.784, -1.015, 23.596], [7.311, 2.265, 22.934], [2.183, 0.283, 19.058], [2.198, 4.923, 17.927], [8.476, 4.564, 19.734], [8.31, 2.362, 15.903], [8.677, 0.77, 22.813], [3.46, 4.388, 15.172], [-0.502, -0.68, 23.423], [-0.472, 4.921, 18.307], [9.492, 3.518, 16.92], [6.12, -0.915, 21.97], [0.9, 6.272, 18.877], [6.233, 1.097, 18.159], [2.169, 6.318, 23.332], [0.979, -0.812, 21.902], [7.473, 9.411, 18.99], [0.585, 5.795, 22.124], [5.09, 7.739, 21.703], [-0.36, 0.936, 21.151], [-0.688, 4.041, 21.41], [0.127, 7.764, 22.239], [7.385, 4.313, 17.823], [5.647, 3.559, 13.15], [7.506, 6.432, 19.31], [9.118, 0.136, 15.857], [4.292, -0.203, 17.084], [0.955, -0.733, 15.673], [4.721, 8.832, 10.363], [3.571, 8.254, 12.587], [5.312, 5.028, 16.217], [-0.568, 6.38, 20.292], [8.672, 6.969, 16.849], [0.706, 2.245, 17.213], [0.028, 6.055, 14.467], [9.518, 7.521, 17.677], [1.398, 7.657, 15.131], [3.034, 8.505, 16.522], [6.207, 2.743, 16.56], [0.569, 8.675, 15.135], [5.56, 4.298, 12.255], [3.949, 6.573, 15.34], [4.227, 5.393, 15.57]]}, "run_times": ["melt and quench of 2 cells with the learned potential PET-MAD, 64 runs (164 atoms): 2,156 to 4,932 s each on 4 vCPUs (AMD EPYC, Intel Xeon).", "r²SCAN relaxation, 125 runs (164 atoms): 141 to 1,114 s each on 16 vCPUs (AMD EPYC, Intel Xeon).", "HSE06 single point, 4 runs (164 atoms): 451 to 696 s each on 16 vCPUs (AMD EPYC)."]}